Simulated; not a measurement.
{"formula": "GdNb2O6", "space_group": "P-1", "property": "Bader charges", "method": {"name": "r²SCAN, with Bader's analysis of the density", "program": "our DFT code", "known_error": "In our tests on over 100 crystals, our DFT code's and VASP's mean charges of an element differed by 0.01 e in the median, and by about 0.3 e at most, in perchlorates, where our DFT code's match a calculation with all the electrons."}, "notes": ["Sites are numbered by element in the order of the structure's list, and are given only where an element's atoms differ by 0.05 e or more.", "A Bader charge is not an oxidation state: in a salt it's usually smaller, and in an alloy it also counts how the atoms share the space.", "Our own script averages the atoms' charges, and gives any maximum of the density on a bond between two like atoms of a non-metal or metalloid to those atoms.", "The remaining notes are on the crystal's structure and ground state.", "r²SCAN can choose the wrong magnetic order, or give one to a crystal that really has none."], "caution": "The crystal's structure or ground state is in some doubt; see the notes after the results.", "values": {"mean_charges_e": {"Gd": 2.24, "Nb": 2.65, "O": -1.26}, "charges_of_unlike_sites_e": {"Nb1": 2.77, "Nb2": 2.53, "O1": -1.3, "O2": -1.26, "O3": -1.29, "O4": -1.21, "O5": -1.25, "O6": -1.24}, "mean_basin_volumes_Å3": {"Gd": 14.8, "Nb": 10.2, "O": 14.8}}, "structure": {"cell": {"a": 5.431, "b": 6.84, "c": 7.706, "alpha": 74.06, "beta": 69.78, "gamma": 69.94}, "sites": [["Gd", "2i", 0.0162, 0.0194, 0.2303], ["Nb", "2i", 0.2537, 0.367, 0.3477], ["Nb", "2i", 0.2774, 0.3827, 0.8364], ["O", "2i", 0.1386, 0.3871, 0.1218], ["O", "2i", 0.1653, 0.4347, 0.5976], ["O", "2i", 0.1891, 0.1127, 0.9096], ["O", "2i", 0.1971, 0.1021, 0.4414], ["O", "2i", 0.3416, 0.6902, 0.2308], ["O", "2i", 0.3662, 0.6947, 0.7431]], "relaxed_in": "r²SCAN", "starting_structure": "a calculated one from the Alexandria database"}, "ground_state": {"method": "r²SCAN", "program": "our DFT code", "energy_above_hull_meV_per_atom": 86, "magnetic_order": "antiferromagnetic"}, "notes_on_the_results": {"notes": ["The remaining notes are on the crystal's structure and ground state.", "The crystal's relaxation began in space group C2/m with 9 atoms in the primitive cell, and didn't keep that symmetry.", "Against the structure on which the magnetic orders were first compared, the lowest one's relaxation shifts atoms by up to 0.20 Å.", "Without a U, the gap in r²SCAN of a compound with moments on an open d shell can be several times too narrow."]}, "run_times": {"this_property": ["Our DFT code, r²SCAN single point with Bader charges (36 atoms, 200 k-points, spin-polarised): 2.9 min on 16 vCPUs (AMD EPYC)."]}}